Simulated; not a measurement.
{"formula": "Ti2IrAu", "space_group": "P4/mmm", "property": "Mössbauer parameters", "of": {"nucleus": "193Ir"}, "method": {"name": "r²SCAN", "program": "dft", "known_error": "These runs use the DFT code's usual PAW data, as the ground state did."}, "notes": ["The hyperfine field rests on the calculated magnetic order, leaves out its orbital and dipolar parts, which can be as large, and isn't given as a value. It has hardly been tested at this nucleus, and may be several times off.", "Spin–orbit coupling is left out, which can move the gradients at and beside Ir and Au. In our tests it moved some heavy elements' by next to nothing, and Bi's in Bi₂Se₃ by over half.", "The gradients are those of the magnetic state, whose order, uneven filling of the orbitals or slight distortion can give a site a gradient or an asymmetry that the structure's symmetry forbids.", "The remaining notes are on the crystal's structure and ground state.", "r²SCAN can give a metal moments that are too large, or that the real one lacks, and can choose the wrong order."], "values": {"sites": {"Ir": {"isomer_shift_mm_per_s": 1.42, "quadrupole_splitting_mm_per_s": 0.38, "Vzz_1e21_V_per_m2": 2.45, "asymmetry": 0, "Vzz_axis": "along c", "contact_hyperfine_field_T": null}}}, "structure": {"cell": {"a": 2.911, "c": 7.5}, "sites": [["Ti", "2g", 0, 0, 0.2309], ["Ir", "1c", 0.5, 0.5, 0], ["Au", "1d", 0.5, 0.5, 0.5]], "relaxed_in": "r²SCAN", "starting_structure": "a calculated one from the Alexandria database"}, "ground_state": {"method": "r²SCAN", "program": "dft", "energy_above_hull_meV_per_atom": 32, "magnetic_order": "antiferromagnetic"}, "notes_on_the_results": {"notes": ["The parameters are for atoms at rest. Velocities are for the γ ray of 73 keV. The splitting has the sign of eQVzz, for the ground level's tabulated quadrupole moment Q of +751 mb (Stone, IAEA, INDC(NDS)-0833, 2021).", "At Ir, a coarser mesh of k-points changes the quadrupole splitting by 0.03 mm/s.", "At Ir the calculation gives a contact hyperfine field of zero.", "By Löwdin's projections in the DFT code, Ir's d orbitals hold 7.98 electrons, and dxy + dx²−y² − (dxz + dyz)/2 − dz² is −0.04, with z along the axis of Vzz. These counts move charge from anions to cations, so they compare only between sites with like neighbours, and to about 0.03 electron. A positive imbalance makes Vzz more positive, but uneven p orbitals, which aren't counted, often outweigh it.", "The isomer shift is against Ir metal, from the density at the nucleus by a straight line that is fitted to the measured shifts of 7 sites. So few sites make the known error itself unsure, and five of them are complex ions, which we calculated in salts of our own choice."]}, "run_times": {"this_property": ["r²SCAN single point with electric field gradients (8 atoms, 3,136 k-points, spin-polarised): 59 s on 16 vCPUs (Intel Xeon).", "r²SCAN single point with electric field gradients on a coarser k-mesh as a check (8 atoms, 1,452 k-points, spin-polarised): 3.9 min on 4 vCPUs (Intel Xeon).", "r²SCAN single point (8 atoms, 1,536 k-points, spin-polarised): 43 s on 16 vCPUs (AMD EPYC).", "Together these used 43 vCPU-minutes."]}}